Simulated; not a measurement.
{"formula": "Pd2GeSi", "space_group": "P2_1/m", "property": "electric field gradients and quadrupole couplings", "method": {"name": "r²SCAN", "program": "our DFT code", "known_error": "In our tests on 74 crystals, 83 quadrupole couplings of various elements lay typically 10% from the measured ones, and within 25% four times in five, though small ones can be far off."}, "notes": ["The gradients are for atoms at rest. Vzz is the tensor's principal value of largest size. A coupling is the size of eQVzz/h, for the isotope's tabulated quadrupole moment Q (Stone, IAEA, INDC(NDS)-0833, 2021). A site's number counts its element's sites in the structure's order."], "caution": "Some of these results are doubtful; see the notes after them.", "structure": {"cell": {"a": 5.667, "b": 3.506, "c": 6.228, "beta": 90.1}, "sites": [["Pd", "2e", 0.001, 0.25, 0.2038], ["Pd", "2e", 0.4933, 0.25, 0.3187], ["Ge", "2e", 0.3185, 0.25, 0.9227], ["Si", "2e", 0.8178, 0.25, 0.5723]], "relaxed_in": "r²SCAN", "starting_structure": "a calculated one from the Open Quantum Materials Database"}, "values": {"sites": {"Pd1": {"Vzz_1e21_V_per_m2": 3.45, "asymmetry": 0.85, "isotope": "105Pd", "quadrupole_coupling_size_MHz": 55.1, "highest_NQR_line_MHz": 14.9}, "Pd2": {"Vzz_1e21_V_per_m2": 2.34, "asymmetry": 0.68, "isotope": "105Pd", "quadrupole_coupling_size_MHz": 37.4, "highest_NQR_line_MHz": 10.4}, "Ge": {"Vzz_1e21_V_per_m2": -6.29, "asymmetry": 0.34, "Vzz_axis": "towards a neighbouring Pd", "isotope": "73Ge", "quadrupole_coupling_size_MHz": 29.8, "highest_NQR_line_MHz": 4.92}, "Si": {"Vzz_1e21_V_per_m2": -2.51, "asymmetry": 0.23}}}, "ground_state": {"method": "r²SCAN", "program": "our DFT code", "energy_above_hull_meV_per_atom": 48, "magnetic_order": "none"}, "notes_on_the_results": {"notes": ["By Löwdin's projections, Ge's p orbital along the axis of Vzz holds 0.99 electrons, and the two across it 0.87 each on average. These counts move charge from anions to cations, so they compare only between sites with like neighbours, and to about 0.03 electron. In our tests an imbalance of under 0.2 electron followed the gradient poorly.", "The gradient at Pd1 and Pd2 is what is left of large parts that cancel. In our repeats of gradients over 0.3 × 10²¹ V/m² that passed our other checks, our DFT code's and VASP's sizes differed by over a quarter at 3 of 36 sites of Pd and 12 of 55 of Pt.", "At Pd1, Pd2 and Si, a coarser mesh of k-points may change the gradient by up to a quarter, or by 0.04 × 10²¹ V/m² where it is small.", "Where the asymmetry is near 1, Vzz's sign and axis say little."]}, "run_times": {"this_property": ["Our DFT code, r²SCAN single point with electric field gradients, 2 runs (8 atoms): 14 s (1,430 k-points) and 36 s (3,240 k-points) on 16 vCPUs (AMD EPYC).", "Our DFT code, r²SCAN single point (8 atoms, 672 k-points): 11 s on 16 vCPUs (AMD EPYC).", "Together these used 16 vCPU-minutes."]}}